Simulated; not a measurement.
{"formula": "La2CoRhN", "space_group": "P4/mmm", "property": "orbital make-up of the electronic states", "method": {"name": "r²SCAN, with Löwdin's projections of the states", "program": "our DFT code", "known_error": "In our tests on 61 crystals, our DFT code and VASP agreed within 0.05 eV on a centre and 1 point on a share nine times in ten, but another choice of orbitals often changes a share by 10 to 60% of itself, and typically moves a centre by 0.1 eV, or by 0.3 for an early metal's d and 0.7 for a metal's p."}, "notes": ["Our DFT code projects the states on free atoms' orbitals, made orthogonal by Löwdin's method, and our own script averages over energy, so counts and shares are approximate.", "A shell's centre is the mean energy of the middle 80% of its filled states, over all its element's atoms, and its marks are the means around their 10% and 90% points. Its count includes its share of the bonds, so a formally empty shell has one too.", "What a shell has below the lowest energy that is counted, as in the 2s bands of N, O and F, is left out, so its count can be short.", "Energies are from the Fermi level, and states are counted down to −12 eV. A shell may have gaps between its marks, so its centre is a mean and needn't be a level. Weight in a distant band can pull a mark far out, and the centre too.", "Densities of states are of both spins, and are converged to about 5%, except beside narrow peaks and in dips. Those at the Fermi level are averaged over about 0.1 eV, so beside a steep edge they take in its tail.", "The rest of the states lies in shells that aren't named, such as most elements' outer s, or in no orbital, as between the atoms. Most metals' empty p shells aren't projected on, so their neighbours' counts and shares take in part of that weight.", "The d shell of La is wide enough to take in part of the neighbours' states, so its weight in the filled states and at the Fermi level can be too high.", "The f shell of La is empty in the free atom, so its count is mixed in from other states, and its weight in the filled states and at the Fermi level depends much on the projection.", "The remaining notes are on the crystal's structure and ground state.", "r²SCAN can give a metal moments that are too large, or that the real one lacks, and can choose the wrong order.", "r²SCAN puts the magnetic metals Cr, Fe and Co too low in energy beside many of their compounds, so this crystal's energy above the hull may be too high."], "structure": {"cell": {"a": 5.154, "c": 3.653}, "sites": [["La", "2e", 0, 0.5, 0.5], ["Co", "1a", 0, 0, 0], ["Rh", "1c", 0.5, 0.5, 0], ["N", "1b", 0, 0, 0.5]], "relaxed_in": "r²SCAN", "starting_structure": "a calculated one from the Alexandria database"}, "values": {"filled_shells": {"La 5d": {"electrons_per_atom": 2.0, "centre_eV": -2.3, "lower_mark_eV": -4.3, "upper_mark_eV": -0.7}, "La 4f": {"electrons_per_atom": 0.2, "centre_eV": -1.88, "lower_mark_eV": -4.0, "upper_mark_eV": -0.6}, "Co 3d": {"electrons_per_atom": 7.5, "centre_eV": -2.34, "lower_mark_eV": -4.5, "upper_mark_eV": -0.7}, "Rh 4d": {"electrons_per_atom": 8.4, "centre_eV": -1.92, "lower_mark_eV": -2.7, "upper_mark_eV": -1.0}, "N 2p": {"electrons_per_atom": 4.1, "centre_eV": -4.09, "lower_mark_eV": -6.1, "upper_mark_eV": -1.5}}, "states_at_the_fermi_level_per_eV_per_atom": 0.35, "mean_states_per_eV_per_atom_in_ranges_from_the_fermi_level": {"−1.5 to 0 eV": 0.88, "−0.3 to 0 eV": 0.33, "0 to 0.3 eV": 0.4, "0 to 1.5 eV": 0.68}, "shares_at_the_fermi_level_percent": {"Co 3d": 41, "La 5d": 21, "Rh 4d": 20, "N 2p": 5, "La 4f": 3, "the rest": 10}, "states_at_the_fermi_level_per_eV_per_atom_of_its_element": {"La 5d": 0.18, "La 4f": 0.03, "Co 3d": 0.72, "Rh 4d": 0.34, "N 2p": 0.084}}, "ground_state": {"method": "r²SCAN", "program": "our DFT code", "energy_above_hull_meV_per_atom": 168, "magnetic_order": "antiferromagnetic"}, "notes_on_the_results": {"notes": ["Within 1.5 eV of the Fermi level the density of states, per eV and atom and averaged over about 0.1 eV, is highest (1.73) at −1.45 eV. It stays above half of that from −2.88 to −0.58 eV, which reaches beyond those 1.5 eV. Within 1.5 eV of the Fermi level it is lowest (0.33) at −0.15 eV."]}, "run_times": {"this_property": ["Our DFT code, r²SCAN single point with density of states (10 atoms, 250 k-points, 1,458-point k-mesh for the density of states, spin-polarised): 18 s on 16 vCPUs (AMD EPYC)."]}}